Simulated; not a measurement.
{"formula": "HfP2S6", "space_group": "P4_2/m", "property": "orbital make-up of the electronic states", "method": {"name": "r²SCAN, with Löwdin's projections of the states", "program": "our DFT code", "known_error": "In our tests on 61 crystals, our DFT code and VASP agreed within 0.05 eV on a centre and 1 point on a share nine times in ten, but another choice of orbitals often changes a share by 10 to 60% of itself, and typically moves a centre by 0.1 eV, or by 0.3 for an early metal's d and 0.7 for a metal's p."}, "notes": ["Our DFT code projects the states on free atoms' orbitals, made orthogonal by Löwdin's method, and our own script averages over energy, so counts and shares are approximate.", "A shell's centre is the mean energy of the middle 80% of its filled states, over all its element's atoms, and its marks are the means around their 10% and 90% points. Its count includes its share of the bonds, so a formally empty shell has one too.", "Energies are from the valence-band top, and states are counted down to −17 eV. A shell may have gaps between its marks, so its centre is a mean and needn't be a level. Weight in a distant band can pull a mark far out, and the centre too.", "The shares of the highest filled and the lowest empty state are means over any states that are degenerate with them. Those within 0.3 eV can differ, since a flatter band nearby can outweigh that state.", "The rest of the states lies in shells that aren't named, such as most elements' outer s, or in no orbital, as between the atoms. Most metals' empty p shells aren't projected on, so their neighbours' counts and shares take in part of that weight.", "These states are calculated without spin–orbit coupling, which would split Hf 5d.", "The remaining notes are on the crystal's structure and ground state.", "The gap in r²SCAN is typically 20 to 30% too narrow, by our tests."], "caution": "The crystal's structure or ground state is in some doubt; see the notes after the results.", "values": {"filled_shells": {"Hf 5d": {"electrons_per_atom": 2.6, "centre_eV": null, "lower_mark_eV": null, "upper_mark_eV": -1.1}, "P 3p": {"electrons_per_atom": 2.9, "centre_eV": null, "lower_mark_eV": null, "upper_mark_eV": -2.9}, "S 3p": {"electrons_per_atom": 4.5, "centre_eV": -2.56, "lower_mark_eV": -6.0, "upper_mark_eV": -0.6}}, "shares_within_0.3_eV_of_the_valence_band_top_percent": {"S 3p": 93, "P 3p": 2, "Hf 5d": 2, "the rest": 3}, "shares_within_0.3_eV_of_the_conduction_band_bottom_percent": {"Hf 5d": 48, "S 3p": 20, "P 3p": 8, "the rest": 24}, "shares_of_the_highest_filled_state_percent": {"S 3p": 97, "Hf 5d": 1, "the rest": 2}, "shares_of_the_lowest_empty_state_percent": {"Hf 5d": 49, "S 3p": 14, "P 3p": 11, "the rest": 26}}, "structure": {"cell": {"a": 6.779, "c": 9.53}, "sites": [["Hf", "2e", 0, 0, 0.25], ["P", "4j", 0.0545, 0.3421, 0], ["S", "4j", 0.1816, 0.8424, 0], ["S", "8k", 0.2057, 0.3045, 0.1798]], "relaxed_in": "r²SCAN", "starting_structure": "a guess, made by putting other elements into another crystal's structure, and relaxing or resizing it with learned potentials"}, "ground_state": {"method": "r²SCAN", "program": "our DFT code", "energy_above_hull_meV_per_atom": 25, "magnetic_order": "none"}, "notes_on_the_results": {"notes": ["Part of Hf 5d lies far down, among the s bands, which pull its lower mark down to −10.9 eV, and can pull its centre too, which comes out at −3.37 eV, so neither is given as a value.", "Part of P 3p lies far down, among the s bands, which pull its lower mark down to −13.2 eV, and can pull its centre too, which comes out at −7.31 eV, so neither is given as a value.", "The remaining notes are on the crystal's structure and ground state.", "The crystal lies 25 meV per atom above another structure of this formula, one from the Materials Project in space group Fdd2."]}, "run_times": {"this_property": ["Our DFT code, r²SCAN single point with density of states (18 atoms, 48 k-points, 384-point k-mesh for the density of states): 23 s on 16 vCPUs (AMD EPYC)."]}}